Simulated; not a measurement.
{"formula": "Sr2MnS3", "space_group": "Pnma", "property": "relaxed structure and formation energy", "method": {"name": "r²SCAN", "program": "dft", "known_error": "On compounds other than oxides and halides in our tests, it missed measured formation enthalpies by 0.06 eV per atom and volumes by 1.6% on average. Its competing phases and elements may have used one too. Put on one zero, their energies agreed within 0.13 meV per atom in nine of ten, but about one magnetic run in fifty ended in another state."}, "notes": ["A learned potential took the relaxation's first steps, and DFT finished it. No distortion of lower symmetry was looked for, except any that an order of spins or orbitals brings, so the crystal may be unstable against one.", "The hull is built from a list of measured and predicted phases of these elements, in the same method. Most of those were relaxed by a learned potential and then loosely by DFT, which in a few left the potential's cell as it was.", "In our tests the cohesive energies of 22 transition metals missed by 0.4 eV per atom on average, and a compound carries its elements' errors in proportion.", "A label such as Sr1 counts that element's sites, in the structure's order.", "Our list of phases has no other structure of this formula, so none was compared.", "Its gap is called direct or indirect in the zone of the magnetic cell, which is twice as large as the crystal's primitive cell and folds its bands.", "r²SCAN can choose the wrong magnetic order, or give one to a crystal that really has none."], "caution": "Some of these results are doubtful; see the notes after them.", "structure": {"cell": {"a": 8.506, "b": 4.123, "c": 16.503}, "sites": [["Sr", "4c", 0.0828, 0.25, 0.2156], ["Sr", "4c", 0.235, 0.25, 0.9576], ["Mn", "4c", 0.1194, 0.25, 0.6315], ["S", "4c", 0.0131, 0.25, 0.4015], ["S", "4c", 0.1789, 0.25, 0.7733], ["S", "4c", 0.3741, 0.25, 0.5726]], "relaxed_in": "r²SCAN", "before_relaxation": {"source": "a calculated one from the Alexandria database", "space_group": "Pnma", "cell": {"a": 8.519, "b": 4.152, "c": 16.529}, "sites": [["Sr", "4c", 0.0813, 0.25, 0.2163], ["Sr", "4c", 0.2391, 0.25, 0.9588], ["Mn", "4c", 0.1229, 0.25, 0.6327], ["S", "4c", 0.0119, 0.25, 0.4012], ["S", "4c", 0.18, 0.25, 0.7737], ["S", "4c", 0.3748, 0.25, 0.5729]]}}, "values": {"formation_energy_eV_per_atom": -1.996, "energy_above_hull_meV_per_atom": 21, "cohesive_energy_eV_per_atom": 4.61, "band_gap_eV": 2.2, "gap_is_direct": true, "least_direct_gap_eV": 2.2, "density_g_per_cm3": 3.75, "volume_Å3_per_atom": 24.11, "magnetic_order": "antiferromagnetic", "kind_of_order_is_decided_in_this_method": true, "net_moment_μB_per_formula_unit": 0.0, "dimensions_of_bonding": 3, "is_polar": false, "nearest_neighbours_Å": {"Mn–S": 2.37, "Sr–S": 2.95}, "neighbours": {"Sr1": "7 S (4 at 3.04, 1 at 3.13 and 2 at 3.15 Å)", "Sr2": "7 S at 2.95 to 3.32 Å", "Mn": "4 S (1 at 2.37, 1 at 2.39 and 2 at 2.41 Å) [MnS₄ tetrahedron, angles 102 to 117°]", "S1": "2 Mn at 2.41 Å (117° apart) and 4 Sr (2 at 3.11, 1 at 3.13 and 1 at 3.32 Å)", "S2": "1 Mn at 2.39 Å and 5 Sr (4 at 3.04 and 1 at 3.08 Å)", "S3": "1 Mn at 2.37 Å and 5 Sr (2 at 2.95, 1 at 3.11 and 2 at 3.15 Å)"}, "shortest_distances_of_other_pairs_Å": {"Sr–Mn": 3.55}, "lowest_mixture_of_other_formulas": [{"formula": "SrS", "space_group": "Fm-3m", "share_of_atoms": 0.667, "formation_energy_eV_per_atom": -2.464, "structure_is_from": "the Materials Project"}, {"formula": "MnS", "space_group": "F-43m", "share_of_atoms": 0.333, "formation_energy_eV_per_atom": -1.12, "structure_is_from": "the Materials Project"}], "energy_above_that_mixture_meV_per_atom": 21}, "notes_on_the_results": {"notes": ["Through its 7 S, Sr1 shares faces with 2 Sr, edges with 7 Sr and 4 Mn, and corners with 7 Sr. Through its 7 S, Sr2 shares edges with 11 Sr and 3 Mn, and corners with 3 Sr and 4 Mn. Through its 4 S, Mn shares edges with 7 Sr, and corners with 4 Sr and 2 Mn (Mn–S–Mn 117°).", "The formation energy is relative to fcc Sr (ferromagnetic in r²SCAN, unlike the real metal; the moments lower that metal by about 8 meV per Sr atom), antiferromagnetic δ-Mn (lower in r²SCAN than its usual form) and orthorhombic S₈.", "The MnS in the mixture lies 45 meV per atom below its usual form, which is in space group Fm-3m (COD 9008675).", "The relaxed crystal is itself among the listed phases, one built by analogy with a form of Ba₂MnS₃.", "Without a U, the gap in r²SCAN of a compound with moments on an open d shell can be several times too narrow."]}, "run_times": {"relaxation_and_ground_state": ["The learned potential PET-OMat, first guess at the structure, which DFT may not use (24 atoms): 8 s on 4 vCPUs (Intel Xeon).", "r²SCAN single point, 7 runs (24 atoms, spin-polarised): from 21 s to 39 s (both of those: 16 k-points, light settings) on 4 vCPUs (AMD EPYC), summing to 3.4 min.", "r²SCAN single point, 7 runs (spin-polarised): from 15 s (48 atoms, 8 k-points, light settings) to 58 s (48 atoms, 48 k-points) on 16 vCPUs (AMD EPYC), summing to 2.8 min.", "r²SCAN relaxation, 2 runs (spin-polarised, 5 steps): 19 s (24 atoms, 16 k-points) and 26 s (48 atoms, 8 k-points) on 16 vCPUs (AMD EPYC).", "r²SCAN single point with band energies, 2 runs (48 atoms, 48 k-points, spin-polarised): 84 s (bands at 5 k-points) and 2.1 min (bands at 34 k-points) on 16 vCPUs (AMD EPYC).", "Together these used 2.1 vCPU-hours."]}}